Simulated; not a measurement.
{"formula": "K3SmGa3B12S12I", "space_group": "P6_322", "property": "the gap and the moments in a hybrid functional", "method": {"name": "a hybrid functional, starting from the crystal as relaxed in r²SCAN", "program": "dft", "settings": {"hybrid": "PBE0"}, "run_in": "PBE0", "as_run": ["The DFT code calculated the crystal as relaxed in r²SCAN, with no atom moved, in PBE0, which has 25% exact exchange at every range, with the rest of exchange and correlation from PBE."], "in_general": "Bands and any moments are made self-consistent in the hybrid from the ground state's magnetic order, with atoms held and without spin–orbit coupling. The less a crystal screens, the more exact exchange it needs. In our tests against 125 nonmagnetic solids' measured gaps, HSE06 was mostly nearer where PBE0 gave under 5 eV, which averaged 0.5 too wide. PBE0 was nearer above. Beyond 6.5 eV both fell short. The DFT code gives the levels and the moments, and our own scripts find the band edges among them.", "caveats": ["The 4f electrons of Sm are held in the core, so these bands lack their levels, some of which may really lie inside a gap.", "Spin–orbit coupling, which is left out, may narrow this gap. In our tests on 207 iodides, pooled over methods from PBE and r²SCAN to hybrids and G₀W₀, it took 0.2 eV off the gap in the median, and up to 0.5.", "Our PAW files hold the 4f electrons of Sm in the core, as those of a trivalent ion, so its 4f moments and levels are left out unless a method treats that shell by name."]}, "notes": ["The DFT code calculated the crystal as relaxed in r²SCAN, with no atom moved, in PBE0, which has 25% exact exchange at every range, with the rest of exchange and correlation from PBE.", "The 4f electrons of Sm are held in the core, so these bands lack their levels, some of which may really lie inside a gap."], "structure": {"cell": {"a": 12.94, "c": 9.311}, "sites": [["K", "6g", 0.782, 0, 0], ["Sm", "2c", "1/3", "2/3", 0.25], ["Ga", "6g", 0.4601, 0, 0], ["B", "12i", 0.2047, 0.5365, 0.7842], ["B", "12i", 0.2527, 0.5889, 0.6064], ["S", "12i", 0.0671, 0.3936, 0.8212], ["S", "12i", 0.1589, 0.5072, 0.447], ["I", "2b", 0, 0, 0.25]], "relaxed_in": "r²SCAN", "starting_structure": "a measured one from the Crystallography Open Database"}, "values": {"band_gap_by_PBE0_in_eV": 4.17}, "notes_on_the_results": {"notes": ["Band gap (PBE0): 4.17 eV, direct, at Γ. Spin–orbit coupling, which is left out, may narrow this gap. In our tests on 207 iodides, pooled over methods from PBE and r²SCAN to hybrids and G₀W₀, it took 0.2 eV off the gap in the median, and up to 0.5. r²SCAN's own gap is 2.78 eV, and direct."]}, "run_times": {"this_calculation": ["PBE0 single point with band energies (64 atoms, 2×2×2 k-mesh, bands at 3 k-points): 31 min on 32 vCPUs (Intel Xeon)."]}}